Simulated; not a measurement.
{"material": "amorphous Bi₆₇W₃₃ oxide", "family": "optical oxide films and glasses", "design": {"base": "Bi", "second": "W", "second_percent": 33, "third": null, "third_percent": 0, "fourth": null, "fourth_percent": 0}, "nominal_atomic_percent": {"Bi": 22.37, "O": 66.61, "W": 11.02}, "method": "One cell of this glass, which learned potentials quenched from the melt and DFT then relaxed. One cell's values scatter about the glass's. Springs kept the hot anions from pairing. So fast a quench leaves more disorder than a real glass has, and the composition may really crystallise or unmix. VASP then calculated the cells in r²SCAN+rVV10 at one k-point, without spin. A learned potential proposes how the ions follow a strain or a field, and directions in which it slides are pinned. That can leave one cell's modulus a fifth too high. The moduli are Voigt's averages, an upper bound. Neighbours are counted within 1.32 times the cation's usual distance to its three nearest anions, and their means are over the cations. The mean bond length averages each kind of bond's median. The formation energy is from the elements' crystals and molecules, with no correction. The electrons' responses are plain r²SCAN's. The spectrum is of independent electrons on a finer mesh, with the empty bands raised by HSE06's shift. Tauc's line is fitted where α is 30,000 to 200,000 per cm, and no gap is given where it ends well below the cells' lowest transitions. The index is at 633 nm, from ε∞ in a finite field, with that spectrum's dispersion.", "check_against_measurements": {"summary": "Against measurements on dense films and bulk glasses of oxides and oxynitrides, this method's mean error, and its root-mean-square error in a change, were: density 1% low and 5% (45 cases); Young's modulus 18% low and 21% (29 cases); index 1% high and 3% (34 cases); dielectric constant κ 3% low and 37% (76 cases); Tauc gap 13% low and 23% (31 cases, and 1 with no value). Over amorphous materials of all sorts, they were 1% high and 2% for 50 bond lengths, and 1% high and 13% for 53 coordination numbers. No formation energy or thermal conductivity was compared.", "properties": {"density": {"bar": "met", "least_change_taken_as_resolved": "12%"}, "Young's modulus": {"bar": "missed, with an error in a change of 21% (23% among films), against a bar of 11% and 64% for predicting no change", "least_change_taken_as_resolved": "26%"}, "refractive index": {"bar": "missed, with an error in a change of 4.1% among films, against a bar of 3.5% and 19% for predicting no change", "least_change_taken_as_resolved": "7%"}, "dielectric constant κ": {"bar": "missed, with an error in a change of 37% (45% among films), against a bar of 15% and 90% for predicting no change", "least_change_taken_as_resolved": "57%"}, "Tauc gap": {"bar": "missed, with an error in a change of 23%, against a bar of 9% and 39% for predicting no change", "least_change_taken_as_resolved": "26%"}, "mean bond length": {"bar": "missed, with an error in a change of 2.7% among films, against a bar of 2% and 22% for predicting no change", "least_change_taken_as_resolved": "4%"}, "mean coordination number": {"bar": "missed, with an error in a change of 13% (15% among films), against a bar of 10% and 69% for predicting no change", "least_change_taken_as_resolved": "17%"}}}, "atoms_in_the_cell": {"Bi": 22, "O": 66, "W": 11}, "density_g_per_cm3": 6.904, "youngs_modulus_gpa": 29.393, "mean_coordination": 5.273, "mean_bond_length_angstrom": 2.173, "formation_energy_ev_per_atom": -1.757, "bulk_modulus_gpa": 24.617, "shear_modulus_gpa": 11.296, "failures": [], "structure_from_the_learned_potential": {"cubic_cell_side_angstrom": 12.468, "positions_angstrom": {"Bi": [[3.748, 7.126, 8.855], [8.798, 0.502, 11.368], [0.345, 11.682, 6.097], [6.517, 6.794, 11.21], [8.269, 7.793, 2.385], [7.161, 4.802, 3.809], [10.548, 6.254, 5.458], [10.912, 10.76, 1.398], [11.844, 11.783, 9.908], [5.066, 8.062, 1.997], [0.351, 6.995, 10.531], [3.031, 5.06, 3.414], [9.197, 10.101, 7.63], [12.074, 2.973, 4.699], [10.093, 1.321, 7.364], [3.04, 1.289, 10.195], [11.622, 2.659, 10.808], [5.026, 4.092, 6.545], [7.017, 6.899, 7.091], [6.559, 9.848, 5.223], [5.75, 10.244, 9.09], [1.897, 2.114, 1.108]], "O": [[10.415, 3.72, 8.654], [2.71, 7.462, 6.873], [4.94, 4.584, 4.191], [5.277, 11.737, 7.301], [2.168, 3.208, 2.809], [2.014, 5.604, 10.431], [9.826, 6.457, 7.673], [6.71, 9.032, 3.091], [11.327, 1.214, 5.495], [1.359, 10.78, 10.825], [4.201, 6.631, 11.575], [4.428, 10.265, 1.479], [2.659, 12.365, 6.096], [0.374, 0.925, 10.857], [8.464, 7.969, 10.704], [6.63, 6.356, 2.448], [3.921, 9.938, 11.075], [1.111, 3.121, 9.403], [2.943, 7.613, 4.009], [0.564, 6.53, 5.192], [9.401, 10.184, 2.952], [8.029, 5.161, 9.408], [5.212, 5.993, 7.632], [2.676, 3.763, 12.279], [7.047, 9.597, 7.487], [1.434, 6.561, 0.276], [5.267, 1.595, 10.276], [3.667, 5.643, 1.495], [0.544, 3.644, 6.701], [6.175, 11.406, 11.907], [11.035, 8.254, 4.026], [6.48, 8.155, 0.427], [10.619, 5.792, 10.564], [6.95, 4.984, 5.929], [0.138, 5.857, 8.561], [7.928, 2.511, 10.559], [5.577, 4.366, 10.608], [6.025, 7.897, 5.547], [10.348, 11.35, 11.807], [2.845, 4.821, 7.806], [12.377, 2.819, 0.536], [11.87, 0.252, 7.869], [3.858, 9.413, 8.468], [10.99, 9.024, 10.291], [11.032, 10.306, 6.221], [1.11, 10.628, 8.123], [5.849, 7.967, 9.552], [8.719, 6.416, 4.187], [3.578, 0.121, 12.243], [10.036, 0.201, 1.771], [4.913, 1.573, 5.684], [1.788, 8.395, 9.648], [6.379, 3.094, 8.077], [8.56, 10.652, 10.092], [8.743, 9.58, 5.431], [0.105, 0.949, 2.243], [1.165, 9.439, 5.439], [3.285, 11.875, 9.247], [8.868, 12.075, 7.259], [9.59, 9.185, 0.441], [11.725, 10.99, 3.827], [10.225, 0.966, 9.859], [10.529, 2.839, 2.812], [10.506, 4.189, 5.304], [10.136, 1.933, 12.371], [3.592, 1.826, 8.086]], "W": [[2.832, 5.598, 12.213], [11.086, 1.719, 1.588], [10.481, 9.862, 4.444], [9.758, 5.307, 9.081], [6.342, 2.975, 9.867], [1.175, 4.405, 8.172], [4.109, 0.568, 6.869], [4.519, 11.055, 12.341], [9.457, 9.39, 11.084], [1.82, 7.802, 5.376], [2.274, 10.216, 9.404]]}}, "structure_relaxed_by_dft": {"cubic_cell_side_angstrom": 12.267, "positions_angstrom": {"Bi": [[3.712, 6.982, 8.754], [8.539, 0.454, 11.185], [0.392, 11.505, 5.986], [6.455, 6.604, 11.074], [8.162, 7.746, 2.231], [7.164, 4.695, 3.715], [10.41, 6.276, 5.412], [10.787, 10.616, 1.403], [11.666, 11.628, 9.739], [4.97, 7.86, 1.958], [0.321, 6.911, 10.427], [2.975, 4.853, 3.393], [9.091, 9.87, 7.526], [11.868, 3.038, 4.583], [9.94, 1.37, 7.213], [2.875, 1.423, 10.024], [11.339, 2.692, 10.66], [4.958, 3.964, 6.411], [6.926, 6.807, 6.945], [6.416, 9.726, 5.113], [5.768, 10.069, 9.051], [1.774, 1.93, 1.074]], "O": [[10.235, 3.696, 8.495], [2.678, 7.456, 6.771], [4.908, 4.397, 4.105], [5.316, 11.644, 7.37], [2.142, 2.961, 2.818], [1.991, 5.491, 10.188], [9.663, 6.492, 7.651], [6.56, 8.938, 3.011], [11.194, 1.24, 5.366], [1.347, 10.694, 10.65], [4.122, 6.545, 11.429], [4.276, 10.117, 1.498], [2.658, 12.045, 6.06], [0.329, 0.96, 10.804], [8.412, 7.724, 10.525], [6.51, 6.238, 2.38], [3.883, 9.927, 10.871], [1.073, 3.068, 9.279], [3.066, 7.396, 3.893], [0.622, 6.414, 5.054], [9.22, 9.944, 2.828], [7.837, 5.081, 9.285], [5.148, 5.867, 7.518], [2.628, 3.556, 11.969], [6.938, 9.402, 7.357], [1.361, 6.292, 0.289], [5.154, 1.535, 10.112], [3.623, 5.378, 1.452], [0.533, 3.63, 6.596], [6.142, 11.329, 11.862], [10.957, 8.113, 3.831], [6.485, 8.081, 0.42], [10.442, 5.648, 10.512], [6.894, 4.85, 5.829], [0.064, 5.832, 8.427], [7.733, 2.554, 10.533], [5.302, 4.343, 10.301], [5.846, 7.774, 5.418], [10.107, 11.093, 11.583], [2.799, 4.829, 7.644], [12.055, 2.843, 0.623], [11.781, 0.366, 7.755], [3.844, 9.314, 8.337], [10.872, 8.856, 9.969], [10.964, 9.949, 6.126], [1.052, 10.371, 7.946], [5.822, 7.804, 9.435], [8.609, 6.362, 4.126], [3.504, 0.243, 12.158], [9.697, 0.178, 1.696], [4.837, 1.496, 5.638], [1.797, 8.281, 9.577], [6.36, 2.938, 7.915], [8.373, 10.396, 9.896], [8.61, 9.384, 5.309], [12.231, 0.792, 2.13], [1.256, 9.345, 5.108], [3.134, 11.822, 8.953], [8.814, 11.849, 7.062], [9.701, 8.846, 0.397], [11.44, 10.933, 3.768], [10.009, 0.99, 9.689], [10.214, 2.782, 2.865], [10.291, 4.201, 5.309], [9.831, 1.95, 12.19], [3.484, 1.958, 7.943]], "W": [[2.798, 5.398, 11.994], [10.764, 1.703, 1.582], [10.322, 9.665, 4.368], [9.578, 5.272, 8.989], [6.194, 2.941, 9.7], [1.147, 4.396, 8.072], [4.039, 0.549, 6.886], [4.454, 10.981, 12.216], [9.387, 9.176, 10.883], [1.882, 7.695, 5.206], [2.272, 10.085, 9.222]]}}, "run_times": ["melt and quench on the learned potential PET-MAD-S 1.6, 6 runs (99 to 104 atoms): 4,823 to 16,939 s each on 4 vCPUs (AMD EPYC, Intel Xeon).", "r²SCAN+rVV10 relaxation in VASP, 6 runs (99 to 104 atoms): 999 to 6,006 s each on 16 vCPUs (AMD EPYC, Intel Xeon).", "r²SCAN response to a field in VASP, 4 runs (99 atoms): 1,473 to 5,129 s each on 16 vCPUs (AMD EPYC, Intel Xeon).", "r²SCAN response to a field in VASP (again, by damped steps, as the Born charges had missed their sum rule), with no result, 2 runs: 4,136 to 4,226 s each on 16 vCPUs (AMD EPYC).", "r²SCAN+rVV10 elastic constants in VASP, 5 runs (99 atoms): 973 to 2,152 s each on 16 vCPUs (AMD EPYC, Intel Xeon).", "HSE06 levels in VASP, 4 runs (99 atoms): 251 to 323 s each on 16 vCPUs (AMD EPYC, Intel Xeon).", "r²SCAN optical spectrum in VASP, 4 runs (99 atoms): 579 to 1,902 s each on 16 vCPUs (AMD EPYC, Intel Xeon).", "r²SCAN response to a field in VASP (again, by damped steps, as the Born charges had missed their sum rule), 2 runs (99 atoms): 3,110 to 3,512 s each on 16 vCPUs (Intel Xeon).", "r²SCAN+rVV10 force constants in VASP, 3 runs (99 atoms): 711 to 955 s each on 16 vCPUs (AMD EPYC, Intel Xeon).", "r²SCAN+rVV10 elastic constants in VASP, with no result: 918 s on 16 vCPUs (AMD EPYC)."]}